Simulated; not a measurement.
{"formula": "Ba3ZnON2", "space_group": "P4/mmm", "property": "band gap under pressure", "method": {"name": "r²SCAN, from cells of slightly less and more volume with the shape and atoms relaxed, at 0 K", "program": "dft", "known_error": "In our tests of r²SCAN on nine mostly stiff crystals without moments, the gap's dE/d ln V was on average 1.0 eV from the measured one and its dE/dP 7 meV per GPa, though a soft crystal's error per GPa can be many times that."}, "caution": "Some of these results are doubtful; see the notes after them.", "values": {"gap_slope_with_pressure_meV_per_GPa": null, "gap_slope_with_log_volume_eV": null, "least_direct_gap_slope_with_log_volume_eV": 3.1, "hydrostatic_bulk_modulus_GPa": 62.5}, "structure": {"cell": {"a": 4.107, "c": 9.167}, "sites": [["Ba", "1a", 0, 0, 0], ["Ba", "2h", 0.5, 0.5, 0.2818], ["Zn", "1b", 0, 0, 0.5], ["O", "1c", 0.5, 0.5, 0], ["N", "2g", 0, 0, 0.3011]], "relaxed_in": "r²SCAN", "starting_structure": "a calculated one from the Materials Project"}, "ground_state": {"method": "r²SCAN", "program": "dft", "energy_above_hull_meV_per_atom": 9, "band_gap_eV": 0.67, "magnetic_order": "none"}, "notes_on_the_results": {"notes": ["With 2% less and more volume (steps of 0.02 in ln V), and the shape and atoms relaxed, the pressure changes by +1.31 and −1.19 GPa, which is a bulk modulus of 62.5 GPa. Each 1% of volume changes a by 0.41% and c by 0.19%.", "The r²SCAN gap changes by −63 meV when squeezed and by +52 meV when stretched. Those make no single slope, as the top of the valence bands moves to another k-point when stretched. The squeezed side alone gives a dE/d ln V of 3.15 eV and the stretched side 2.58, and neither counts as a result.", "The least direct gap changes by −63 meV when squeezed and by +61 meV when stretched, so its dE/d ln V is 3.10 eV and its dE/dP is −49.6 meV per GPa.", "The remaining notes are on the crystal's structure and ground state.", "At its size, the gap in r²SCAN is typically 20 to 40% too narrow, by our tests, and can be under half the real one."]}, "run_times": {"this_property": ["r²SCAN relaxation in a fixed cell, 5 runs (7 atoms, 256 k-points): from 8 s to 15 s (both of those: 2 steps) on 4 vCPUs (AMD EPYC), summing to 62 s.", "r²SCAN single point with band energies, 3 runs (7 atoms, 144 k-points, bands at 24 k-points): 8 to 9 s each on 4 vCPUs (AMD EPYC), summing to 25 s.", "Together these used 5.8 vCPU-minutes."]}}